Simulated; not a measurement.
{"formula": "La3YGe2", "space_group": "Immm", "property": "a calculation that gave no result", "of": {"calculation": "magnetocrystalline anisotropy", "settings": {"functional": "r2SCAN", "self-consistent": false}}, "method": {"name": "magnetocrystalline anisotropy, for the crystal as relaxed in r²SCAN", "program": "dft"}, "notes": ["The remaining notes are on the crystal's structure and ground state.", "r²SCAN can give a metal moments that are too large, or that the real one lacks, and can choose the wrong order."], "structure": {"cell": {"a": 4.51, "b": 4.687, "c": 16.816}, "sites": [["La", "2a", 0, 0, 0], ["La", "4j", 0.5, 0, 0.1824], ["Y", "2c", 0.5, 0.5, 0], ["Ge", "4j", 0.5, 0, 0.3707]], "relaxed_in": "r²SCAN", "starting_structure": "a calculated one from the Alexandria database"}, "ground_state": {"method": "r²SCAN", "program": "dft", "energy_above_hull_meV_per_atom": 62, "magnetic_order": "antiferromagnetic"}, "notes_on_the_results": {"notes": ["The anisotropy is not settled, since the spins' response to spin–orbit coupling could not be solved."]}, "run_times": {"this_calculation": ["r²SCAN single point with force-theorem magnetic anisotropy, stopped by an error (12 atoms, 128 k-points, spin-polarised): 1.7 min on 16 vCPUs (AMD EPYC)."]}}